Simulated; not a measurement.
{"fragment": "Cp", "formula": "C5H5", "abbreviations": {"Cp": "cyclopentadienyl, C5H5"}, "face": "Ru(10-11)", "about": "Part of a network of reactions for the thermal atomic layer deposition of Ru on itself. The slab was cut from the crystal at rev-vdW-DF2's lattice (a = 2.711, c = 4.276 Å), and is 6.5 Å thick, with its lowest 50% of atoms held. In rev-vdW-DF2 its surface energy is 10% above that of the lowest face that was tried, (0001). In rev-vdW-DF2's tests of this slab with Cl, CO and an adatom, a finer k-mesh than the energies' moved an energy of adsorption by up to 0.02 eV (1.0%), a wider cell (where the site was the same) by 0.008 eV (0.4%), and more held layers by 0.09 eV (4.8%), where the percentages are of those energies' mean size.", "method": "Plane-wave PAW DFT. rev-vdW-DF2 made the structures and vibrations, from starts that learned potentials proposed, and r²SCAN+rVV10, optB88-vdW and RPBE are single points on those structures. optB88-vdW is close kin to rev-vdW-DF2, so their agreement shows little, and RPBE has no dispersion, so it binds large fragments too weakly. A star marks what is adsorbed. Each fragment is alone in its cell on a clean face, where a film that grows is crowded and rough. Energies are electronic, with no zero-point energy unless they say so. The slab is Ru56, with its lowest 28 atoms held, in a cell of 0.93 nm² by 22.5 Å, with a dipole correction. Its k-mesh is 2×2 shifted for structures and 3×3 for energies, which are extrapolated from a Gaussian smearing of 0.2 eV. Each energy had a search for lower electronic states. rev-vdW-DF2's also tested for a magnet, and the other methods have spin only where it found one. Free molecules and solids were relaxed in rev-vdW-DF2 too, in cells and meshes of their own, and each method has one cutoff for them and the slab. Atoms count as bonded within 1.22 times the sum of their covalent radii plus 0.1 Å, and hollows of different stacking aren't told apart. Wavenumbers are with the slab held still, so by the reduced mass the stretch of a bond to one of its atoms is too low, by up to about half where that atom is much the lighter.", "search": "The learned potential PET-MAD relaxed 112 starts, which were made by docking it at random sites. It then tried 96 changes to the lowest. Another learned potential relaxed 144 more starts. DFT relaxed 5 of the proposed structures.", "known_errors": ["Against 9 binding energies of H, O and small molecules on Ru, Rh and Ir, derived from measurements, the mean absolute error was 0.33 eV (29% of the mean size) in rev-vdW-DF2, 0.49 (43%) in r²SCAN+rVV10, 0.33 (29%) in optB88-vdW and 0.29 (25%) in RPBE. In rev-vdW-DF2, all of them were too strong. RPBE's error is mostly that of NH₃ and two alkanes, which it binds too weakly or not at all. In rev-vdW-DF2, 7 differences between them of over 0.2 eV (0.61 on average) were 25% off, and 100% had the right sign. So rev-vdW-DF2 missed our pass mark (0.2 eV and 25%, with differences under 50% off and 85% right in sign). Trends between faces are barely tested. No measured case had a halogen, a precursor or a large ligand, or was on Mo or a compound.", "A random 75 early fragments were searched again, about three times as hard and from another seed. In rev-vdW-DF2 that found a state over 0.1 eV lower (3% of a mean formation energy) in 6 of them, by at most 0.8 eV. The larger ones among them had had about 50 to 65 starts on PET-MAD, where later ones have 112."], "first_starts_that_became_something_else_on_PET-MAD": {"cyclo[CCHCHCHCH]* + H*": 11}, "formation_energy_eV": {"reaction": "5 CH4(g) → (Cp)* + 7.5 H2(g)", "rev-vdW-DF2": 3.27, "r²SCAN+rVV10": 3.7, "optB88-vdW": 3.47, "RPBE": 5.35, "range": "2.08 eV, 53% of their mean size (0.43 eV without RPBE)", "signs": "agree"}, "in_rev-vdW-DF2": {"bonded": "C to 1 Ru (×3); C to 2 Ru (×2)", "bonds_to_the_slab_Å": {"C1–Ru(s)": [2.18], "C3–Ru(s)": [2.16], "C5–Ru(s)": [2.27, 2.38], "C7–Ru(s)": [2.27, 2.38], "C9–Ru(s)": [2.16]}, "own_bonds_Å": {"C1–C3": 1.48, "C3–C5": 1.47, "C5–C7": 1.49, "C1–C9": 1.48, "C7–C9": 1.47}, "bader_charge_e": -0.54, "bader_charges_e": {"C1": -0.14, "C3": -0.13, "C5": -0.19, "C7": -0.19, "C9": -0.13}, "work_function_eV": {"clean": 5.2, "with_it": 4.37}, "d_band_centre_of_the_bonded_atoms_when_clean_eV": -1.38, "largest_move_of_a_slab_atom_Å": 0.11, "wavenumbers_cm-1": "141 142 182 307 366 375 528 537 710 716 744 756 761 879 883 892 901 930 985 1006 1166 1205 1223 1266 1289 2806 2817 2990 3061 3062", "poses_and_their_eV_above_it_on_the_structures_mesh": [["C to 1 Ru (×3); C to 2 Ru (×2)", 0.0], ["C to 1 Ru (×5)", 0.08], ["C to 1 Ru (×4); C to 2 Ru", 0.09], ["C to 2 Ru (×3); C to 1 Ru (×2)", 0.1], ["C to 1 Ru (×2); C to 2 Ru (×3)", 0.1]], "structure_Å": "C1 0.00 0.00 1.98; H2 0.83 0.00 2.71; C3 -0.88 1.18 1.87; H4 -0.65 2.12 2.38; C5 -2.26 0.74 1.64; H6 -3.10 1.29 2.13; C7 -2.26 -0.75 1.64; H8 -3.09 -1.32 2.13; C9 -0.87 -1.19 1.87; H10 -0.64 -2.13 2.38; Ru(s) 1.07 -0.01 0.09; Ru(s) -1.19 1.38 -0.26; Ru(s) -3.89 1.36 0.02; Ru(s) -1.19 -1.39 -0.25; Ru(s) -3.89 -1.38 0.03"}, "run_times": ["a search for a fragment's poses with the learned potential PET-MAD (66 atoms): 385 s on 16 vCPUs (AMD EPYC).", "relaxations with a learned potential, and not DFT (66 atoms): 17 s on one shared H100.", "rev-vdW-DF2 relaxation of a slab, 6 runs (56 to 66 atoms): 27 to 166 s each on 16 vCPUs (AMD EPYC, Intel Xeon).", "rev-vdW-DF2 single point on a slab, with a search for lower electronic states, 4 runs (56 to 66 atoms): 19 to 467 s each on 16 vCPUs (AMD EPYC, Intel Xeon).", "r²SCAN+rVV10 single point on a slab, with a search for lower electronic states, 2 runs (56 to 66 atoms): 120 to 134 s each on 16 vCPUs (AMD EPYC).", "optB88-vdW single point on a slab, with a search for lower electronic states, 2 runs (56 to 66 atoms): 45 s each on 16 vCPUs (AMD EPYC).", "RPBE single point on a slab, with a search for lower electronic states, 2 runs (56 to 66 atoms): 36 to 65 s each on 16 vCPUs (AMD EPYC, Intel Xeon).", "rev-vdW-DF2 force constants of an adsorbate by finite differences in the DFT code, 2 runs (66 atoms): 298 to 666 s each on 16 vCPUs (AMD EPYC)."]}